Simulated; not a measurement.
{"material": "amorphous La₀.₆Mg₀.₄O₀.₇₉N₀.₃₄ on GaN", "family": "amorphous insulators on GaN and silicon carbide", "design": {"channel": "GaN", "host": "La", "guest": "Mg", "share": 0.4, "nitrogen": 0.3}, "what": "one periodic stack of amorphous La₀.₆Mg₀.₄O₀.₇₉N₀.₃₄ and GaN(0001), with two interfaces", "formula": "Ga120La33Mg22H18N141O49", "method": "Quenched from the melt with the learned potential PET-MAD, and partly relaxed in r²SCAN with the channel's inner planes held. The barriers use this stack's line-up, HSE06 edges for the channel, and dielectric-dependent PBE0 edges for the vibrating glass. The channel is two mirrored halves, whose backs are capped with hydrogen and face each other across a gap.", "check_against_measurements": {"summary": "Barriers for holes were compared with 18 photoemission values from three groups, mostly of simple oxides on GaN. A change of insulator within one group's values was 0.63 eV off, against 1.03 eV for predicting no change, but among the metal oxides alone it was hardly better than predicting no change. Barriers for electrons failed the same check (1.6 eV off, no better than no change), and oxynitrides, the interface's own dipole and the other properties are unchecked.", "properties": {"barrier for holes": {"bar": "missed, with an error in a change of 0.63 eV, where 0.5 was allowed and predicting no change gives 1.03", "least_change_taken_as_resolved": "0.65 eV"}}, "failed": {"barrier for electrons": "an error in a change of 1.63 eV, against a bar of 0.50 and 1.60 for predicting no change"}}, "known_limit": "Against 12 measured cases on GaN and SiC, ten of this method's conduction edges were within about 0.8 eV, as often high as low. MgO's was about 3 eV too low, and that of an oxide of Al and Ti 1.5 eV too high. So a change in the barrier for electrons between insulators was no better than predicting none.", "caveats": ["By our own rule, a cell is partly crystallised if its cations' strongest Bragg peak is over half a perfect crystal's. Glassy ones have 0.15 to 0.4 of it, and some lie between.", "The hybrid's gaps of these glasses can miss those of real films by about 2 eV either way. Silica's is 9.9 eV against a measured 8.9 (Afanas'ev and Stesmans, 2000), and MgO's barriers on GaN are 2.3 eV for holes and 0.1 for electrons, against a measured 1.2 and 2.8 (Supardan and colleagues, 2019)."], "against_photoemission": "This very pair wasn't compared. In the check's La₂O₃ on GaN, the barrier for holes is 0.97 eV below one group's measured value. Nitrogen moves the valence edge, and this design may miss by another amount.", "quench_ps": 14.1, "partly_crystallised": false, "strongest_bragg_peak_of_the_cations": 0.179, "barriers_ev": {"electrons": 0.119, "holes": -0.285}, "r2scan_gap_at_one_k_point_ev": 1.393, "largest_force_left_ev_angstrom": 0.053, "structure_from_learned_potential": {"lattice_angstrom": [[9.567, 5.524, 0.0], [-9.567, 5.524, 0.0], [0.0, 0.0, 50.212]], "sites_fractional": [["Ga", 0.0177, 0.5008, 0.5593], ["Ga", 0.1859, 0.8334, 0.5572], ["Ga", 0.0037, 0.0056, 0.5518], ["Ga", 0.1671, 0.3557, 0.5579], ["Ga", 0.3147, 0.6462, 0.5571], ["Ga", 0.3372, 0.1637, 0.5599], ["Ga", 0.5019, 0.4993, 0.5602], ["Ga", 0.6503, 0.8357, 0.56], ["Ga", 0.516, 0.9896, 0.5602], ["Ga", 0.6644, 0.3235, 0.5647], ["Ga", 0.8477, 0.6808, 0.5612], ["Ga", 0.8441, 0.1828, 0.5619], ["N", 0.1635, 0.6662, 0.5427], ["N", 0.3489, 0.0044, 0.5467], ["N", 0.171, 0.1773, 0.5482], ["N", 0.3429, 0.4975, 0.5438], ["N", 0.4833, 0.8156, 0.5437], ["N", 0.5043, 0.3324, 0.5478], ["N", 0.6725, 0.6738, 0.549], ["N", 0.8323, 0.0014, 0.5483], ["N", 0.6717, 0.1661, 0.5474], ["N", 0.8387, 0.5018, 0.5509], ["N", 0.0152, 0.8423, 0.5465], ["N", 0.9984, 0.333, 0.5432], ["Ga", 0.1663, 0.666, 0.5053], ["Ga", 0.3366, 0.0009, 0.5075], ["Ga", 0.1702, 0.1712, 0.5069], ["Ga", 0.3354, 0.5004, 0.506], ["Ga", 0.4972, 0.8313, 0.5061], ["Ga", 0.5018, 0.3339, 0.5083], ["Ga", 0.6667, 0.6674, 0.5084], ["Ga", 0.8306, 0.0008, 0.5072], ["Ga", 0.6672, 0.1675, 0.5083], ["Ga", 0.8338, 0.4989, 0.5092], ["Ga", 0.0015, 0.8318, 0.5065], ["Ga", 0.9991, 0.333, 0.5058], ["N", 0.0, 0.5, 0.4943], ["N", 0.1667, 0.8333, 0.4943], ["N", 0.0, 0.0, 0.4943], ["N", 0.1667, 0.3333, 0.4943], ["N", 0.3333, 0.6667, 0.4943], ["N", 0.3333, 0.1667, 0.4943], ["N", 0.5, 0.5, 0.4943], ["N", 0.6667, 0.8333, 0.4943], ["N", 0.5, 0.0, 0.4943], ["N", 0.6667, 0.3333, 0.4943], ["N", 0.8333, 0.6667, 0.4943], ["N", 0.8333, 0.1667, 0.4943], ["Ga", 0.0, 0.5, 0.4553], ["Ga", 0.1667, 0.8333, 0.4553], ["Ga", 0.0, 0.0, 0.4553], ["Ga", 0.1667, 0.3333, 0.4553], ["Ga", 0.3333, 0.6667, 0.4553], ["Ga", 0.3333, 0.1667, 0.4553], ["Ga", 0.5, 0.5, 0.4553], ["Ga", 0.6667, 0.8333, 0.4553], ["Ga", 0.5, 0.0, 0.4553], ["Ga", 0.6667, 0.3333, 0.4553], ["Ga", 0.8333, 0.6667, 0.4553], ["Ga", 0.8333, 0.1667, 0.4553], ["N", 0.1667, 0.6667, 0.4426], ["N", 0.3333, 1.0, 0.4426], ["N", 0.1667, 0.1667, 0.4426], ["N", 0.3333, 0.5, 0.4426], ["N", 0.5, 0.8333, 0.4426], ["N", 0.5, 0.3333, 0.4426], ["N", 0.6667, 0.6667, 0.4426], ["N", 0.8333, 1.0, 0.4426], ["N", 0.6667, 0.1667, 0.4426], ["N", 0.8333, 0.5, 0.4426], ["N", 0.0, 0.8333, 0.4426], ["N", 1.0, 0.3333, 0.4426], ["Ga", 0.1667, 0.6667, 0.4036], ["Ga", 0.3333, 1.0, 0.4036], ["Ga", 0.1667, 0.1667, 0.4036], ["Ga", 0.3333, 0.5, 0.4036], ["Ga", 0.5, 0.8333, 0.4036], ["Ga", 0.5, 0.3333, 0.4036], ["Ga", 0.6667, 0.6667, 0.4036], ["Ga", 0.8333, 1.0, 0.4036], ["Ga", 0.6667, 0.1667, 0.4036], ["Ga", 0.8333, 0.5, 0.4036], ["Ga", 0.0, 0.8333, 0.4036], ["Ga", 1.0, 0.3333, 0.4036], ["N", 0.0, 0.5, 0.3909], ["N", 0.1667, 0.8333, 0.3909], ["N", 0.0, 0.0, 0.3909], ["N", 0.1667, 0.3333, 0.3909], ["N", 0.3333, 0.6667, 0.3909], ["N", 0.3333, 0.1667, 0.3909], ["N", 0.5, 0.5, 0.3909], ["N", 0.6667, 0.8333, 0.3909], ["N", 0.5, 0.0, 0.3909], ["N", 0.6667, 0.3333, 0.3909], ["N", 0.8333, 0.6667, 0.3909], ["N", 0.8333, 0.1667, 0.3909], ["Ga", 0.0, 0.5, 0.3519], ["Ga", 0.1667, 0.8333, 0.3519], ["Ga", 0.0, 0.0, 0.3519], ["Ga", 0.1667, 0.3333, 0.3519], ["Ga", 0.3333, 0.6667, 0.3519], ["Ga", 0.3333, 0.1667, 0.3519], ["Ga", 0.5, 0.5, 0.3519], ["Ga", 0.6667, 0.8333, 0.3519], ["Ga", 0.5, 0.0, 0.3519], ["Ga", 0.6667, 0.3333, 0.3519], ["Ga", 0.8333, 0.6667, 0.3519], ["Ga", 0.8333, 0.1667, 0.3519], ["N", 0.1667, 0.6667, 0.3391], ["N", 0.3333, 1.0, 0.3391], ["N", 0.1667, 0.1667, 0.3391], ["N", 0.3333, 0.5, 0.3391], ["N", 0.5, 0.8333, 0.3391], ["N", 0.5, 0.3333, 0.3391], ["N", 0.6667, 0.6667, 0.3391], ["N", 0.8333, 1.0, 0.3391], ["N", 0.6667, 0.1667, 0.3391], ["N", 0.8333, 0.5, 0.3391], ["N", 0.0, 0.8333, 0.3391], ["N", 1.0, 0.3333, 0.3391], ["H", 0.3333, 1.0, 0.3188], ["H", 0.1667, 0.1667, 0.3188], ["H", 0.3333, 0.5, 0.3188], ["H", 0.5, 0.8333, 0.3188], ["H", 0.6667, 0.6667, 0.3188], ["H", 0.6667, 0.1667, 0.3188], ["H", 0.8333, 0.5, 0.3188], ["H", 0.0, 0.8333, 0.3188], ["H", 1.0, 0.3333, 0.3188], ["Ga", 0.0048, 0.5001, 0.9999], ["Ga", 0.1713, 0.83, 0.9986], ["Ga", 0.9959, 0.0044, 0.998], ["Ga", 0.1724, 0.3349, 0.9944], ["Ga", 0.336, 0.6665, 0.9994], ["Ga", 0.3233, 0.1589, 0.9964], ["Ga", 0.5088, 0.4983, 0.9972], ["Ga", 0.6628, 0.8337, 0.9998], ["Ga", 0.4954, 0.996, 0.9998], ["Ga", 0.6604, 0.329, 0.0084], ["Ga", 0.8358, 0.6743, 0.0048], ["Ga", 0.8364, 0.1718, 0.0014], ["N", 0.1683, 0.6633, 0.013], ["N", 0.3328, 0.9994, 0.0127], ["N", 0.1638, 0.1691, 0.0116], ["N", 0.3387, 0.499, 0.0106], ["N", 0.4984, 0.8329, 0.0129], ["N", 0.4934, 0.3282, 0.0129], ["N", 0.6643, 0.6682, 0.0135], ["N", 0.8285, 0.0006, 0.0127], ["N", 0.6647, 0.1638, 0.0132], ["N", 0.833, 0.498, 0.0122], ["N", 0.0066, 0.8399, 0.0132], ["N", 0.006, 0.3355, 0.0121], ["Ga", 0.1678, 0.6673, 0.0516], ["Ga", 0.3329, 0.0005, 0.0511], ["Ga", 0.1663, 0.1676, 0.0503], ["Ga", 0.3331, 0.4988, 0.0501], ["Ga", 0.4995, 0.8328, 0.0517], ["Ga", 0.4954, 0.3325, 0.0522], ["Ga", 0.6644, 0.6665, 0.052], ["Ga", 0.8334, 0.9992, 0.0515], ["Ga", 0.6661, 0.1635, 0.0529], ["Ga", 0.8357, 0.5012, 0.0529], ["Ga", 0.0035, 0.8369, 0.0517], ["Ga", 0.0029, 0.3339, 0.0511], ["N", 0.0, 0.5, 0.0645], ["N", 0.1667, 0.8333, 0.0645], ["N", 0.0, 0.0, 0.0645], ["N", 0.1667, 0.3333, 0.0645], ["N", 0.3333, 0.6667, 0.0645], ["N", 0.3333, 0.1667, 0.0645], ["N", 0.5, 0.5, 0.0645], ["N", 0.6667, 0.8333, 0.0645], ["N", 0.5, 0.0, 0.0645], ["N", 0.6667, 0.3333, 0.0645], ["N", 0.8333, 0.6667, 0.0645], ["N", 0.8333, 0.1667, 0.0645], ["Ga", 0.0, 0.5, 0.1034], ["Ga", 0.1667, 0.8333, 0.1034], ["Ga", 0.0, 0.0, 0.1034], ["Ga", 0.1667, 0.3333, 0.1034], ["Ga", 0.3333, 0.6667, 0.1034], ["Ga", 0.3333, 0.1667, 0.1034], ["Ga", 0.5, 0.5, 0.1034], ["Ga", 0.6667, 0.8333, 0.1034], ["Ga", 0.5, 0.0, 0.1034], ["Ga", 0.6667, 0.3333, 0.1034], ["Ga", 0.8333, 0.6667, 0.1034], ["Ga", 0.8333, 0.1667, 0.1034], ["N", 0.1667, 0.6667, 0.1162], ["N", 0.3333, 1.0, 0.1162], ["N", 0.1667, 0.1667, 0.1162], ["N", 0.3333, 0.5, 0.1162], ["N", 0.5, 0.8333, 0.1162], ["N", 0.5, 0.3333, 0.1162], ["N", 0.6667, 0.6667, 0.1162], ["N", 0.8333, 1.0, 0.1162], ["N", 0.6667, 0.1667, 0.1162], ["N", 0.8333, 0.5, 0.1162], ["N", 0.0, 0.8333, 0.1162], ["N", 1.0, 0.3333, 0.1162], ["Ga", 0.1667, 0.6667, 0.1552], ["Ga", 0.3333, 1.0, 0.1552], ["Ga", 0.1667, 0.1667, 0.1552], ["Ga", 0.3333, 0.5, 0.1552], ["Ga", 0.5, 0.8333, 0.1552], ["Ga", 0.5, 0.3333, 0.1552], ["Ga", 0.6667, 0.6667, 0.1552], ["Ga", 0.8333, 1.0, 0.1552], ["Ga", 0.6667, 0.1667, 0.1552], ["Ga", 0.8333, 0.5, 0.1552], ["Ga", 0.0, 0.8333, 0.1552], ["Ga", 1.0, 0.3333, 0.1552], ["N", 0.0, 0.5, 0.1679], ["N", 0.1667, 0.8333, 0.1679], ["N", 0.0, 0.0, 0.1679], ["N", 0.1667, 0.3333, 0.1679], ["N", 0.3333, 0.6667, 0.1679], ["N", 0.3333, 0.1667, 0.1679], ["N", 0.5, 0.5, 0.1679], ["N", 0.6667, 0.8333, 0.1679], ["N", 0.5, 0.0, 0.1679], ["N", 0.6667, 0.3333, 0.1679], ["N", 0.8333, 0.6667, 0.1679], ["N", 0.8333, 0.1667, 0.1679], ["Ga", 0.0, 0.5, 0.2069], ["Ga", 0.1667, 0.8333, 0.2069], ["Ga", 0.0, 0.0, 0.2069], ["Ga", 0.1667, 0.3333, 0.2069], ["Ga", 0.3333, 0.6667, 0.2069], ["Ga", 0.3333, 0.1667, 0.2069], ["Ga", 0.5, 0.5, 0.2069], ["Ga", 0.6667, 0.8333, 0.2069], ["Ga", 0.5, 0.0, 0.2069], ["Ga", 0.6667, 0.3333, 0.2069], ["Ga", 0.8333, 0.6667, 0.2069], ["Ga", 0.8333, 0.1667, 0.2069], ["N", 0.1667, 0.6667, 0.2196], ["N", 0.3333, 1.0, 0.2196], ["N", 0.1667, 0.1667, 0.2196], ["N", 0.3333, 0.5, 0.2196], ["N", 0.5, 0.8333, 0.2196], ["N", 0.5, 0.3333, 0.2196], ["N", 0.6667, 0.6667, 0.2196], ["N", 0.8333, 1.0, 0.2196], ["N", 0.6667, 0.1667, 0.2196], ["N", 0.8333, 0.5, 0.2196], ["N", 0.0, 0.8333, 0.2196], ["N", 1.0, 0.3333, 0.2196], ["H", 0.3333, 1.0, 0.24], ["H", 0.1667, 0.1667, 0.24], ["H", 0.3333, 0.5, 0.24], ["H", 0.5, 0.8333, 0.24], ["H", 0.6667, 0.6667, 0.24], ["H", 0.6667, 0.1667, 0.24], ["H", 0.8333, 0.5, 0.24], ["H", 0.0, 0.8333, 0.24], ["H", 1.0, 0.3333, 0.24], ["O", 0.7213, 0.6055, 0.6617], ["La", 0.818, 0.0144, 0.6156], ["Mg", 0.3281, 0.9883, 0.9481], ["N", 0.467, 0.5369, 0.6988], ["O", 0.8284, 0.187, 0.9645], ["Mg", 0.3713, 0.5178, 0.9502], ["La", 0.1232, 0.903, 0.6179], ["Mg", 0.6924, 0.693, 0.9497], ["O", 0.7691, 0.6452, 0.9152], ["N", 0.2799, 0.4368, 0.853], ["La", 0.7912, 0.4892, 0.9461], ["La", 0.4881, 0.8289, 0.927], ["Mg", 0.6812, 0.9916, 0.6761], ["O", 0.7121, 0.8684, 0.8807], ["N", 0.0106, 0.1691, 0.7888], ["La", 0.951, 0.1007, 0.7453], ["La", 0.3697, 0.041, 0.6799], ["Mg", 0.8123, 0.0141, 0.9497], ["La", 0.9176, 0.8747, 0.8897], ["Mg", 0.1401, 0.1516, 0.9448], ["La", 0.9813, 0.5515, 0.8855], ["N", 0.6538, 0.38, 0.8181], ["N", 0.064, 0.7785, 0.863], ["N", 0.1774, 0.4028, 0.6493], ["O", 0.544, 0.5447, 0.7584], ["O", 0.3282, 0.8863, 0.7166], ["O", 0.2969, 0.1268, 0.5963], ["O", 0.8441, 0.2375, 0.7368], ["N", 0.916, 0.466, 0.6459], ["O", 0.8799, 0.7316, 0.5974], ["La", 0.4975, 0.7106, 0.7823], ["Mg", 0.3034, 0.3762, 0.6758], ["O", 0.5632, 0.8245, 0.6532], ["O", 0.9784, 0.4577, 0.793], ["N", 0.3418, 0.3198, 0.7939], ["O", 0.3749, 0.967, 0.9101], ["Mg", 0.4586, 0.3092, 0.9423], ["La", 0.4963, 0.1742, 0.8904], ["O", 0.4507, 0.2579, 0.7259], ["La", 0.552, 0.3456, 0.775], ["La", 0.9508, 0.6461, 0.6781], ["N", 0.7958, 0.8984, 0.6937], ["N", 0.3988, 0.2675, 0.6549], ["O", 0.3837, 0.9812, 0.6369], ["La", 0.1547, 0.3954, 0.8115], ["O", 0.4995, 0.9955, 0.9629], ["Mg", 0.4556, 0.1731, 0.6208], ["O", 0.5372, 0.8121, 0.737], ["O", 0.1945, 0.6614, 0.9056], ["Mg", 0.1364, 0.9704, 0.8427], ["La", 0.9865, 0.3448, 0.6776], ["La", 0.2166, 0.38, 0.8969], ["O", 0.9976, 0.495, 0.9621], ["La", 0.516, 0.0466, 0.8212], ["Mg", 0.1701, 0.6527, 0.9464], ["La", 0.8419, 0.1269, 0.8832], ["Mg", 0.6577, 0.1486, 0.9457], ["O", 0.4187, 0.8733, 0.855], ["La", 0.1131, 0.6844, 0.8155], ["O", 0.9869, 0.4821, 0.8449], ["La", 0.7046, 0.7151, 0.7293], ["O", 0.6534, 0.8353, 0.9616], ["N", 0.178, 0.348, 0.9553], ["La", 0.4072, 0.7965, 0.6193], ["Mg", 0.5695, 0.5273, 0.9018], ["O", 0.4104, 0.3235, 0.9015], ["La", 0.3378, 0.6754, 0.7097], ["La", 0.5886, 0.3977, 0.6912], ["Mg", 0.8281, 0.3529, 0.8217], ["Mg", 0.6291, 0.7122, 0.6715], ["La", 0.02, 0.0377, 0.6759], ["N", 0.1795, 0.5074, 0.5845], ["O", 0.0789, 0.5613, 0.7026], ["O", 0.1271, 0.9348, 0.8039], ["Mg", 0.0601, 0.4369, 0.6185], ["N", 0.3091, 0.1475, 0.9596], ["O", 0.4838, 0.4913, 0.5974], ["O", 0.1378, 0.2469, 0.704], ["N", 0.6228, 0.2873, 0.9282], ["Mg", 0.0121, 0.8435, 0.958], ["O", 0.8151, 0.1398, 0.6525], ["La", 0.4199, 0.3388, 0.8402], ["N", 0.9002, 0.2314, 0.5981], ["O", 0.7995, 0.5571, 0.7166], ["Mg", 0.9949, 0.3323, 0.9458], ["O", 0.9704, 0.9953, 0.8495], ["O", 0.826, 0.8654, 0.7653], ["O", 0.4407, 0.5987, 0.9115], ["O", 0.9724, 0.3496, 0.9059], ["O", 0.3427, 0.6705, 0.9619], ["O", 0.043, 0.0564, 0.6295], ["O", 0.5889, 0.0842, 0.6939], ["O", 0.3428, 0.1019, 0.8496], ["Mg", 0.263, 0.8346, 0.881], ["Mg", 0.7824, 0.2778, 0.6244], ["La", 0.2638, 0.3105, 0.6172], ["O", 0.0606, 0.7256, 0.767], ["La", 0.6077, 0.0516, 0.7396], ["N", 0.6404, 0.3035, 0.6026], ["O", 0.2961, 0.6532, 0.8081], ["O", 0.2369, 0.5318, 0.7462], ["O", 0.6044, 0.5479, 0.8638], ["N", 0.1672, 0.8136, 0.9613], ["La", 0.4912, 0.6998, 0.8568], ["La", 0.3196, 0.3713, 0.7391], ["La", 0.989, 0.4961, 0.7474], ["O", 0.0334, 0.1191, 0.9047], ["Mg", 0.1712, 0.1276, 0.7902], ["O", 0.7509, 0.1551, 0.8377], ["N", 0.5943, 0.9207, 0.5904], ["O", 0.8399, 0.6858, 0.9684], ["N", 0.6403, 0.7297, 0.8198], ["N", 0.9701, 0.9924, 0.9603], ["La", 0.7596, 0.6233, 0.832], ["O", 0.1102, 0.8889, 0.6671], ["N", 0.541, 0.4994, 0.9598], ["Mg", 0.9886, 0.854, 0.7742], ["O", 0.4743, 0.0973, 0.7744], ["La", 0.8199, 0.992, 0.8139], ["La", 0.6973, 0.5278, 0.618], ["La", 0.2651, 0.9425, 0.7545], ["O", 0.2259, 0.8101, 0.5925], ["O", 0.6113, 0.9568, 0.7905], ["O", 0.7018, 0.0428, 0.9198], ["O", 0.1269, 0.0373, 0.7528]]}, "structure_after_r2scan": {"lattice_angstrom": [[9.567, 5.524, 0.0], [-9.567, 5.524, 0.0], [0.0, 0.0, 50.212]], "sites_fractional": [["Ga", 0.0162, 0.501, 0.5596], ["Ga", 0.1818, 0.8317, 0.5575], ["Ga", 0.0015, 0.0045, 0.5518], ["Ga", 0.1649, 0.3553, 0.5581], ["Ga", 0.3129, 0.6452, 0.5573], ["Ga", 0.334, 0.1626, 0.5599], ["Ga", 0.4992, 0.4979, 0.5603], ["Ga", 0.647, 0.8332, 0.5603], ["Ga", 0.5135, 0.9876, 0.5605], ["Ga", 0.6596, 0.3197, 0.5644], ["Ga", 0.8444, 0.6797, 0.5613], ["Ga", 0.8425, 0.1831, 0.5613], ["N", 0.1626, 0.6657, 0.5427], ["N", 0.3461, 0.0026, 0.547], ["N", 0.1688, 0.1766, 0.5478], ["N", 0.3407, 0.497, 0.5439], ["N", 0.4819, 0.8152, 0.5436], ["N", 0.5012, 0.3311, 0.5476], ["N", 0.67, 0.6722, 0.5488], ["N", 0.8297, 0.0003, 0.5482], ["N", 0.6688, 0.1637, 0.5472], ["N", 0.8365, 0.501, 0.551], ["N", 0.0122, 0.8406, 0.5464], ["N", 0.9975, 0.334, 0.543], ["Ga", 0.1662, 0.6659, 0.5055], ["Ga", 0.3366, 0.0007, 0.5078], ["Ga", 0.1699, 0.1713, 0.5071], ["Ga", 0.3352, 0.5004, 0.5062], ["Ga", 0.4969, 0.8312, 0.5062], ["Ga", 0.5013, 0.3337, 0.5084], ["Ga", 0.6663, 0.6673, 0.5086], ["Ga", 0.8301, 0.0006, 0.5074], ["Ga", 0.6667, 0.167, 0.5083], ["Ga", 0.8337, 0.4988, 0.5095], ["Ga", 0.0014, 0.8317, 0.5067], ["Ga", 0.9993, 0.3334, 0.5058], ["N", 0.0, 0.5, 0.4943], ["N", 0.1667, 0.8333, 0.4943], ["N", 0.0, 0.0, 0.4943], ["N", 0.1667, 0.3333, 0.4943], ["N", 0.3333, 0.6667, 0.4943], ["N", 0.3333, 0.1667, 0.4943], ["N", 0.5, 0.5, 0.4943], ["N", 0.6667, 0.8333, 0.4943], ["N", 0.5, 0.0, 0.4943], ["N", 0.6667, 0.3333, 0.4943], ["N", 0.8333, 0.6667, 0.4943], ["N", 0.8333, 0.1667, 0.4943], ["Ga", 0.0, 0.5, 0.4553], ["Ga", 0.1667, 0.8333, 0.4553], ["Ga", 0.0, 0.0, 0.4553], ["Ga", 0.1667, 0.3333, 0.4553], ["Ga", 0.3333, 0.6667, 0.4553], ["Ga", 0.3333, 0.1667, 0.4553], ["Ga", 0.5, 0.5, 0.4553], ["Ga", 0.6667, 0.8333, 0.4553], ["Ga", 0.5, 0.0, 0.4553], ["Ga", 0.6667, 0.3333, 0.4553], ["Ga", 0.8333, 0.6667, 0.4553], ["Ga", 0.8333, 0.1667, 0.4553], ["N", 0.1667, 0.6667, 0.4426], ["N", 0.3333, 1.0, 0.4426], ["N", 0.1667, 0.1667, 0.4426], ["N", 0.3333, 0.5, 0.4426], ["N", 0.5, 0.8333, 0.4426], ["N", 0.5, 0.3333, 0.4426], ["N", 0.6667, 0.6667, 0.4426], ["N", 0.8333, 1.0, 0.4426], ["N", 0.6667, 0.1667, 0.4426], ["N", 0.8333, 0.5, 0.4426], ["N", 0.0, 0.8333, 0.4426], ["N", 1.0, 0.3333, 0.4426], ["Ga", 0.1667, 0.6667, 0.4036], ["Ga", 0.3333, 1.0, 0.4036], ["Ga", 0.1667, 0.1667, 0.4036], ["Ga", 0.3333, 0.5, 0.4036], ["Ga", 0.5, 0.8333, 0.4036], ["Ga", 0.5, 0.3333, 0.4036], ["Ga", 0.6667, 0.6667, 0.4036], ["Ga", 0.8333, 1.0, 0.4036], ["Ga", 0.6667, 0.1667, 0.4036], ["Ga", 0.8333, 0.5, 0.4036], ["Ga", 0.0, 0.8333, 0.4036], ["Ga", 1.0, 0.3333, 0.4036], ["N", 0.0, 0.5, 0.3909], ["N", 0.1667, 0.8333, 0.3909], ["N", 0.0, 0.0, 0.3909], ["N", 0.1667, 0.3333, 0.3909], ["N", 0.3333, 0.6667, 0.3909], ["N", 0.3333, 0.1667, 0.3909], ["N", 0.5, 0.5, 0.3909], ["N", 0.6667, 0.8333, 0.3909], ["N", 0.5, 0.0, 0.3909], ["N", 0.6667, 0.3333, 0.3909], ["N", 0.8333, 0.6667, 0.3909], ["N", 0.8333, 0.1667, 0.3909], ["Ga", 0.0, 0.5, 0.3519], ["Ga", 0.1667, 0.8333, 0.3519], ["Ga", 0.0, 0.0, 0.3519], ["Ga", 0.1667, 0.3333, 0.3519], ["Ga", 0.3333, 0.6667, 0.3519], ["Ga", 0.3333, 0.1667, 0.3519], ["Ga", 0.5, 0.5, 0.3519], ["Ga", 0.6667, 0.8333, 0.3519], ["Ga", 0.5, 0.0, 0.3519], ["Ga", 0.6667, 0.3333, 0.3519], ["Ga", 0.8333, 0.6667, 0.3519], ["Ga", 0.8333, 0.1667, 0.3519], ["N", 0.1667, 0.6667, 0.3391], ["N", 0.3333, 1.0, 0.3391], ["N", 0.1667, 0.1667, 0.3391], ["N", 0.3333, 0.5, 0.3391], ["N", 0.5, 0.8333, 0.3391], ["N", 0.5, 0.3333, 0.3391], ["N", 0.6667, 0.6667, 0.3391], ["N", 0.8333, 1.0, 0.3391], ["N", 0.6667, 0.1667, 0.3391], ["N", 0.8333, 0.5, 0.3391], ["N", 0.0, 0.8333, 0.3391], ["N", 1.0, 0.3333, 0.3391], ["H", 0.3333, 1.0, 0.3188], ["H", 0.1667, 0.1667, 0.3188], ["H", 0.3333, 0.5, 0.3188], ["H", 0.5, 0.8333, 0.3188], ["H", 0.6667, 0.6667, 0.3188], ["H", 0.6667, 0.1667, 0.3188], ["H", 0.8333, 0.5, 0.3188], ["H", 0.0, 0.8333, 0.3188], ["H", 1.0, 0.3333, 0.3188], ["Ga", 0.0035, 0.5003, 0.9998], ["Ga", 0.1704, 0.83, 0.9986], ["Ga", 0.9945, 0.0046, 0.9986], ["Ga", 0.1706, 0.3353, 0.9946], ["Ga", 0.3351, 0.6676, 0.9993], ["Ga", 0.3223, 0.1596, 0.9967], ["Ga", 0.5066, 0.4983, 0.9972], ["Ga", 0.6628, 0.8352, 0.9995], ["Ga", 0.4949, 0.9966, 0.9997], ["Ga", 0.6606, 0.3305, 0.0082], ["Ga", 0.8339, 0.6712, 0.0043], ["Ga", 0.8353, 0.1719, 0.0013], ["N", 0.1675, 0.6635, 0.0129], ["N", 0.3323, 0.9996, 0.0127], ["N", 0.1629, 0.1695, 0.0119], ["N", 0.3373, 0.5, 0.0107], ["N", 0.4982, 0.8335, 0.0128], ["N", 0.4933, 0.329, 0.0129], ["N", 0.6643, 0.6693, 0.0132], ["N", 0.8272, 0.0013, 0.0129], ["N", 0.664, 0.1646, 0.0131], ["N", 0.8332, 0.4981, 0.0128], ["N", 0.0044, 0.8383, 0.013], ["N", 0.0044, 0.3357, 0.0121], ["Ga", 0.1677, 0.6672, 0.0515], ["Ga", 0.3327, 0.0004, 0.0511], ["Ga", 0.1661, 0.1678, 0.0504], ["Ga", 0.3328, 0.4991, 0.0501], ["Ga", 0.4995, 0.8328, 0.0515], ["Ga", 0.4953, 0.3325, 0.052], ["Ga", 0.6645, 0.6669, 0.0517], ["Ga", 0.833, 0.9993, 0.0515], ["Ga", 0.666, 0.1637, 0.0526], ["Ga", 0.8357, 0.5012, 0.0528], ["Ga", 0.003, 0.8366, 0.0515], ["Ga", 0.0027, 0.334, 0.051], ["N", 0.0, 0.5, 0.0645], ["N", 0.1667, 0.8333, 0.0645], ["N", 0.0, 0.0, 0.0645], ["N", 0.1667, 0.3333, 0.0645], ["N", 0.3333, 0.6667, 0.0645], ["N", 0.3333, 0.1667, 0.0645], ["N", 0.5, 0.5, 0.0645], ["N", 0.6667, 0.8333, 0.0645], ["N", 0.5, 0.0, 0.0645], ["N", 0.6667, 0.3333, 0.0645], ["N", 0.8333, 0.6667, 0.0645], ["N", 0.8333, 0.1667, 0.0645], ["Ga", 0.0, 0.5, 0.1034], ["Ga", 0.1667, 0.8333, 0.1034], ["Ga", 0.0, 0.0, 0.1034], ["Ga", 0.1667, 0.3333, 0.1034], ["Ga", 0.3333, 0.6667, 0.1034], ["Ga", 0.3333, 0.1667, 0.1034], ["Ga", 0.5, 0.5, 0.1034], ["Ga", 0.6667, 0.8333, 0.1034], ["Ga", 0.5, 0.0, 0.1034], ["Ga", 0.6667, 0.3333, 0.1034], ["Ga", 0.8333, 0.6667, 0.1034], ["Ga", 0.8333, 0.1667, 0.1034], ["N", 0.1667, 0.6667, 0.1162], ["N", 0.3333, 1.0, 0.1162], ["N", 0.1667, 0.1667, 0.1162], ["N", 0.3333, 0.5, 0.1162], ["N", 0.5, 0.8333, 0.1162], ["N", 0.5, 0.3333, 0.1162], ["N", 0.6667, 0.6667, 0.1162], ["N", 0.8333, 1.0, 0.1162], ["N", 0.6667, 0.1667, 0.1162], ["N", 0.8333, 0.5, 0.1162], ["N", 0.0, 0.8333, 0.1162], ["N", 1.0, 0.3333, 0.1162], ["Ga", 0.1667, 0.6667, 0.1552], ["Ga", 0.3333, 1.0, 0.1552], ["Ga", 0.1667, 0.1667, 0.1552], ["Ga", 0.3333, 0.5, 0.1552], ["Ga", 0.5, 0.8333, 0.1552], ["Ga", 0.5, 0.3333, 0.1552], ["Ga", 0.6667, 0.6667, 0.1552], ["Ga", 0.8333, 1.0, 0.1552], ["Ga", 0.6667, 0.1667, 0.1552], ["Ga", 0.8333, 0.5, 0.1552], ["Ga", 0.0, 0.8333, 0.1552], ["Ga", 1.0, 0.3333, 0.1552], ["N", 0.0, 0.5, 0.1679], ["N", 0.1667, 0.8333, 0.1679], ["N", 0.0, 0.0, 0.1679], ["N", 0.1667, 0.3333, 0.1679], ["N", 0.3333, 0.6667, 0.1679], ["N", 0.3333, 0.1667, 0.1679], ["N", 0.5, 0.5, 0.1679], ["N", 0.6667, 0.8333, 0.1679], ["N", 0.5, 0.0, 0.1679], ["N", 0.6667, 0.3333, 0.1679], ["N", 0.8333, 0.6667, 0.1679], ["N", 0.8333, 0.1667, 0.1679], ["Ga", 0.0, 0.5, 0.2069], ["Ga", 0.1667, 0.8333, 0.2069], ["Ga", 0.0, 0.0, 0.2069], ["Ga", 0.1667, 0.3333, 0.2069], ["Ga", 0.3333, 0.6667, 0.2069], ["Ga", 0.3333, 0.1667, 0.2069], ["Ga", 0.5, 0.5, 0.2069], ["Ga", 0.6667, 0.8333, 0.2069], ["Ga", 0.5, 0.0, 0.2069], ["Ga", 0.6667, 0.3333, 0.2069], ["Ga", 0.8333, 0.6667, 0.2069], ["Ga", 0.8333, 0.1667, 0.2069], ["N", 0.1667, 0.6667, 0.2196], ["N", 0.3333, 1.0, 0.2196], ["N", 0.1667, 0.1667, 0.2196], ["N", 0.3333, 0.5, 0.2196], ["N", 0.5, 0.8333, 0.2196], ["N", 0.5, 0.3333, 0.2196], ["N", 0.6667, 0.6667, 0.2196], ["N", 0.8333, 1.0, 0.2196], ["N", 0.6667, 0.1667, 0.2196], ["N", 0.8333, 0.5, 0.2196], ["N", 0.0, 0.8333, 0.2196], ["N", 1.0, 0.3333, 0.2196], ["H", 0.3333, 1.0, 0.24], ["H", 0.1667, 0.1667, 0.24], ["H", 0.3333, 0.5, 0.24], ["H", 0.5, 0.8333, 0.24], ["H", 0.6667, 0.6667, 0.24], ["H", 0.6667, 0.1667, 0.24], ["H", 0.8333, 0.5, 0.24], ["H", 0.0, 0.8333, 0.24], ["H", 1.0, 0.3333, 0.24], ["O", 0.6976, 0.592, 0.661], ["La", 0.8168, 0.0159, 0.6145], ["Mg", 0.3259, 0.9899, 0.9484], ["N", 0.4498, 0.5254, 0.6995], ["O", 0.8265, 0.1863, 0.9644], ["Mg", 0.3662, 0.5182, 0.9503], ["La", 0.1167, 0.9033, 0.6186], ["Mg", 0.6898, 0.6902, 0.9507], ["O", 0.7613, 0.6492, 0.9152], ["N", 0.2706, 0.444, 0.8531], ["La", 0.8014, 0.4938, 0.9417], ["La", 0.4872, 0.8315, 0.9263], ["Mg", 0.6567, 0.9765, 0.6749], ["O", 0.701, 0.8619, 0.8833], ["N", 0.0007, 0.1928, 0.7903], ["La", 0.9424, 0.1297, 0.7467], ["La", 0.359, 0.0376, 0.6801], ["Mg", 0.8138, 0.016, 0.9483], ["La", 0.9111, 0.8717, 0.8916], ["Mg", 0.1363, 0.1514, 0.9454], ["La", 0.9922, 0.5523, 0.8816], ["N", 0.6411, 0.3791, 0.8199], ["N", 0.0523, 0.7813, 0.8627], ["N", 0.1536, 0.3848, 0.6496], ["O", 0.5411, 0.5497, 0.7579], ["O", 0.3225, 0.8899, 0.7175], ["O", 0.2878, 0.1243, 0.596], ["O", 0.8294, 0.2558, 0.7351], ["N", 0.9004, 0.4595, 0.6447], ["O", 0.8726, 0.7312, 0.5975], ["La", 0.4897, 0.7164, 0.7824], ["Mg", 0.28, 0.368, 0.6774], ["O", 0.5031, 0.7946, 0.6594], ["O", 0.9427, 0.4817, 0.7901], ["N", 0.3391, 0.3223, 0.7941], ["O", 0.3694, 0.9712, 0.9105], ["Mg", 0.4573, 0.3112, 0.9427], ["La", 0.4891, 0.1746, 0.8903], ["O", 0.4124, 0.2175, 0.7233], ["La", 0.5519, 0.3553, 0.777], ["La", 0.9321, 0.6418, 0.6768], ["N", 0.7764, 0.8842, 0.6893], ["N", 0.3863, 0.262, 0.6551], ["O", 0.3694, 0.9767, 0.6362], ["La", 0.1459, 0.4172, 0.8127], ["O", 0.498, 0.9975, 0.9629], ["Mg", 0.4456, 0.1686, 0.6206], ["O", 0.532, 0.8147, 0.7362], ["O", 0.1952, 0.6688, 0.9049], ["Mg", 0.1185, 0.9762, 0.8437], ["La", 0.9638, 0.3385, 0.6778], ["La", 0.2111, 0.3801, 0.8971], ["O", 0.9972, 0.4953, 0.9621], ["La", 0.511, 0.0494, 0.8216], ["Mg", 0.1684, 0.6541, 0.9459], ["La", 0.8366, 0.1235, 0.8825], ["Mg", 0.6558, 0.1503, 0.9456], ["O", 0.4266, 0.8874, 0.8576], ["La", 0.0949, 0.7004, 0.8105], ["O", 0.9932, 0.4819, 0.8407], ["La", 0.6962, 0.7236, 0.729], ["O", 0.6541, 0.837, 0.9614], ["N", 0.1748, 0.348, 0.9558], ["La", 0.3921, 0.7918, 0.6197], ["Mg", 0.561, 0.5287, 0.9025], ["O", 0.4023, 0.324, 0.9022], ["La", 0.3258, 0.6773, 0.7093], ["La", 0.5668, 0.393, 0.6918], ["Mg", 0.8185, 0.3567, 0.8202], ["Mg", 0.5979, 0.6928, 0.6715], ["La", 0.0037, 0.0355, 0.6762], ["N", 0.1765, 0.5064, 0.5848], ["O", 0.0662, 0.5628, 0.7001], ["O", 0.0885, 0.9438, 0.8051], ["Mg", 0.0492, 0.4293, 0.6184], ["N", 0.3067, 0.1488, 0.96], ["O", 0.4813, 0.4902, 0.5972], ["O", 0.1161, 0.2478, 0.7047], ["N", 0.6217, 0.2908, 0.9279], ["Mg", 0.008, 0.8416, 0.9591], ["O", 0.7887, 0.1268, 0.6506], ["La", 0.4077, 0.3391, 0.8407], ["N", 0.8962, 0.2316, 0.5974], ["O", 0.7926, 0.5561, 0.7167], ["Mg", 0.9924, 0.3315, 0.9457], ["O", 0.9557, 0.0081, 0.8525], ["O", 0.8182, 0.8862, 0.7633], ["O", 0.4305, 0.5975, 0.9115], ["O", 0.9658, 0.3532, 0.9061], ["O", 0.3404, 0.6721, 0.9618], ["O", 0.0363, 0.0556, 0.6297], ["O", 0.5801, 0.0806, 0.6934], ["O", 0.325, 0.1, 0.8508], ["Mg", 0.2592, 0.8445, 0.8805], ["Mg", 0.7706, 0.2682, 0.6237], ["La", 0.258, 0.3078, 0.6185], ["O", 0.057, 0.7542, 0.7635], ["La", 0.5952, 0.0534, 0.7383], ["N", 0.6295, 0.2945, 0.6019], ["O", 0.2831, 0.6753, 0.8061], ["O", 0.2307, 0.5311, 0.7459], ["O", 0.5936, 0.5469, 0.8645], ["N", 0.1651, 0.8143, 0.9613], ["La", 0.4868, 0.7044, 0.8581], ["La", 0.3079, 0.3728, 0.7407], ["La", 0.9656, 0.5135, 0.7445], ["O", 0.0205, 0.1165, 0.9076], ["Mg", 0.155, 0.1413, 0.7919], ["O", 0.746, 0.1602, 0.8376], ["N", 0.5868, 0.9133, 0.5909], ["O", 0.838, 0.6767, 0.9679], ["N", 0.6333, 0.7312, 0.8201], ["N", 0.9673, 0.9911, 0.9613], ["La", 0.7519, 0.6275, 0.8336], ["O", 0.096, 0.8853, 0.6676], ["N", 0.5341, 0.4998, 0.9599], ["Mg", 0.9826, 0.8767, 0.7718], ["O", 0.4733, 0.1068, 0.775], ["La", 0.8144, 0.9972, 0.8137], ["La", 0.6921, 0.5206, 0.6177], ["La", 0.2691, 0.9868, 0.7512], ["O", 0.2117, 0.803, 0.5927], ["O", 0.6057, 0.9601, 0.7913], ["O", 0.6974, 0.0454, 0.9195], ["O", 0.1172, 0.0665, 0.7537]]}, "definitions": "The barrier for holes is the channel's valence edge less the insulator's, and that for electrons is the insulator's conduction edge less the channel's. By our own rule, the glass's valence edge passes over one filled level for every 20 anions, which in oxides usually puts it 0.2 to 0.7 eV under the highest, and with nitrogen can put it further. Its conduction edge passes over up to as many empty levels that are spread over fewer than ten atoms.", "run_times": ["r²SCAN and HSE06 on the channel's crystal (4 atoms): 11 s on 16 vCPUs (Intel Xeon).", "melt, quench and vibrations of the glass with PET-MAD, 6 runs (100 atoms): 1,719 to 1,904 s each on 4 vCPUs (AMD EPYC).", "r²SCAN relaxation of the glass in the DFT code, 6 runs (100 atoms): 181 to 784 s each on 16 vCPUs (AMD EPYC, Intel Xeon).", "levels of the glass in the DFT code, once with HSE06 and twice with dielectric-dependent PBE0, 6 runs (100 atoms): 412 to 674 s each on 16 vCPUs (AMD EPYC, Intel Xeon).", "melt and quench of the insulator on the channel with PET-MAD, 10 runs (293 atoms): 895 to 1,845 s each on 16 vCPUs (AMD EPYC, Intel Xeon).", "r²SCAN relaxation of the stack in the DFT code, 10 runs (383 atoms): 543 to 1,106 s each on 16 vCPUs (AMD EPYC, Intel Xeon)."]}